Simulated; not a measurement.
{"formula": "BaTbNpO6", "space_group": "P-31c", "property": "effective masses", "method": {"name": "r²SCAN without spin–orbit coupling or phonons, as the bare bands' conductivity masses, averaged over each edge's carriers at 300 K", "program": "Our DFT code and BoltzTraP2 26.3.1"}, "notes": ["A carrier's mass is the harmonic mean over directions.", "The distance to the next band is the least at one k-point, among the states within 0.1 eV of the edge.", "A density-of-states mass gives the effective density of states at 300 K, and can lie under the conductivity mass where a band isn't parabolic.", "Real 4f levels, which are left out, can lie within the gap, and then take the place of a band edge.", "Values are capped at 50 mₑ. A heavier mass is only rough, and the interpolation's noise can make it far too light.", "In reality an actinide's 5f bands are much changed by spin–orbit coupling and by correlation, which are left out, so the figures for any edge that is made of them are only a rough guide.", "Coordinates of k are in the reciprocal axes of the conventional cell.", "The remaining notes are on the crystal's structure and ground state.", "Tb is calculated as trivalent, with its 4f electrons held in the core, so their moment and levels are left out. Its PAW file is pslibrary's, regenerated with an added f projector that was set by agreement with VASP.", "With spin–orbit coupling a gap in r²SCAN is usually too narrow, so it needn't be nearer the real one than the gap without.", "The ground state's values with spin–orbit coupling are our DFT code's without it, plus the changes that VASP finds in r²SCAN, since our DFT code can't add it with our PAW files that hold 4f electrons in the core."], "caution": "Some of these results are doubtful; see the notes after them.", "structure": {"cell": {"a": 5.862, "c": 10.762}, "sites": [["Ba", "2b", 0, 0, 0], ["Tb", "2c", "1/3", "2/3", 0.25], ["Np", "2d", "2/3", "1/3", 0.25], ["O", "12i", 0.0321, 0.3927, 0.6482]], "relaxed_in": "r²SCAN", "starting_structure": "a calculated one from the Alexandria database"}, "values": {"electron_mass_mₑ": "over 50", "electron_masses_by_direction_mₑ": {"in the ab plane": "over 50", "along c": "over 50"}, "electron_density_of_states_mass_mₑ": 34, "effective_density_of_conduction_states_at_300_K_per_cm3": 4.9e+21, "conduction_bottom_at": "Γ", "distance_to_the_next_conduction_band_eV": 0.0, "hole_mass_mₑ": 4.9, "hole_masses_by_direction_mₑ": {"in the ab plane": 8.2, "along c": 2.8}, "hole_density_of_states_mass_mₑ": 7.0, "effective_density_of_valence_states_at_300_K_per_cm3": 4.6e+20, "valence_top_at": "near k = (0.33, 0.33, 0.01)", "distance_to_the_next_valence_band_eV": 0.03}, "ground_state": {"method": "r²SCAN", "program": "our DFT code", "energy_above_hull_meV_per_atom": 96, "magnetic_order_without_4f_moments": "none"}, "notes_on_the_results": {"notes": ["Electrons, whose edge lies at Γ: 430 mₑ in the ab plane and 210 along c, with a harmonic mean of 320. Their density-of-states mass, with all bands and valleys, is 33.5 mₑ. At the edge's own wavevector, the next band lies 0.04 eV higher. Among the states within 0.1 eV of the edge, that vertical distance falls to zero.", "The gap of these bands, 1.52 eV, is well under HSE06's with spin–orbit coupling, 2.85, so their edges may be other states than the real ones, or have other shapes.", "The remaining notes are on the crystal's structure and ground state.", "Tb's filled 4f level can really lie above the anions' bands, and narrow the gap greatly. Tb is really tetravalent in oxides such as Na₂TbO₃, but is held trivalent here. By this crystal's formula, its anions need more than three electrons from each Tb, so it may really hold Tb⁴⁺, with another gap, a smaller volume and a lower energy.", "The ground state's band edges weren't searched for again with spin–orbit coupling, so its gap with that may be too wide."], "on_the_method": {"known_error": "We have no test on bands as narrow as its electrons' and holes', whose masses depend strongly on the functional, and whose real carriers often hop as small polarons."}}, "run_times": {"this_property": ["Our DFT code, r²SCAN single point with band energies, 2 runs (18 atoms, 48 k-points): 12 s (bands at 1 k-point) and 26 s (bands at 28 k-points) on 4 vCPUs (Intel Xeon).", "Our DFT code, r²SCAN single point with band energies, 4 runs (18 atoms, 48 k-points): from 7 s (bands at 85 k-points) to 46 s (bands at 320 k-points) on 16 vCPUs, summing to 1.9 min.", "BoltzTraP2, band interpolation and Boltzmann transport (18 atoms, 10 bands, 235 irreducible k-points): 4 s on 4 vCPUs (AMD EPYC).", "Together these used 33 vCPU-minutes."]}}